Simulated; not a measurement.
{"formula": "KBaCrS4", "space_group": "P2_1/m", "property": "Bader charges", "method": {"name": "r²SCAN+rVV10, with Bader's analysis of the density", "program": "our DFT code", "known_error": "In our tests on over 100 crystals, our DFT code's and VASP's mean charges of an element differed by 0.01 e in the median, and by about 0.3 e at most, in perchlorates, where our DFT code's match a calculation with all the electrons."}, "notes": ["Sites are numbered by element in the order of the structure's list, and are given only where an element's atoms differ by 0.05 e or more.", "A Bader charge is not an oxidation state: in a salt it's usually smaller, and in an alloy it also counts how the atoms share the space.", "Our own script averages the atoms' charges, and gives any maximum of the density on a bond between two like atoms of a non-metal or metalloid to those atoms.", "Electrons between the atoms, as in an electride, count as an atom's unless the density has a maximum there.", "The remaining notes are on the crystal's structure and ground state.", "Without a U, r²SCAN+rVV10 can turn an insulating sulfide or selenide with moments into a metal, as r²SCAN did GaV₄S₈ in our tests, though most such metals had no gap in HSE06 either.", "r²SCAN+rVV10 can give a metal moments that are too large, or that the real one lacks, and can choose the wrong order."], "values": {"mean_charges_e": {"K": 0.85, "Ba": 1.48, "Cr": 1.34, "S": -0.92}, "charges_of_unlike_sites_e": {"S1": -1.04, "S2": -0.9, "S3": -0.86}, "mean_basin_volumes_Å3": {"K": 21.6, "Ba": 25.7, "Cr": 9.9, "S": 32.0}}, "structure": {"cell": {"a": 6.587, "b": 6.569, "c": 9.041, "beta": 108.92}, "sites": [["K", "2e", 0.1743, 0.25, 0.4113], ["Ba", "2e", 0.2787, 0.25, 0.967], ["Cr", "2e", 0.6753, 0.25, 0.7756], ["S", "2e", 0.8302, 0.25, 0.0264], ["S", "2e", 0.8972, 0.25, 0.6527], ["S", "4f", 0.4721, 0.5048, 0.7209]], "relaxed_in": "r²SCAN+rVV10", "starting_structure": "a calculated one from the Alexandria database"}, "ground_state": {"method": "r²SCAN+rVV10", "program": "our DFT code", "energy_above_hull_meV_per_atom": 95, "magnetic_order": "ferromagnetic"}, "run_times": {"this_property": ["Our DFT code, r²SCAN+rVV10 single point with Bader charges (14 atoms, 320 k-points, spin-polarised): 2.9 min on 16 vCPUs (Intel Xeon)."]}}